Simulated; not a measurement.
{"formula": "K2PbHgF6", "space_group": "P4mm", "property": "electric field gradients and quadrupole couplings", "method": {"name": "r²SCAN", "program": "dft", "known_error": "These runs use's own PAW data, which differ from the ground state's."}, "notes": ["The gradients are for atoms at rest. Vzz is the tensor's principal value of largest size. A coupling is the size of eQVzz/h, for the isotope's tabulated quadrupole moment Q (Stone, IAEA, INDC(NDS)-0833, 2021). A site's number counts its element's sites in the structure's order.", "Spin–orbit coupling is left out, which can move the gradients at and beside Pb and Hg. In our tests it moved some heavy elements' by next to nothing, and Bi's in Bi₂Se₃ by over half.", "We haven't compared a gradient at Pb and Hg with measurement, so the known error doesn't cover it.", "The remaining notes are on the crystal's structure and ground state.", "Without spin–orbit coupling, the gap in r²SCAN of a halide of Tl or Pb is typically about 10% too narrow."], "values": {"sites": {"K": {"Vzz_1e21_V_per_m2": 1.39, "asymmetry": 0.28, "isotope": "39K", "quadrupole_coupling_size_MHz": 2.03, "highest_NQR_line_MHz": 1.03}, "Pb": {"Vzz_1e21_V_per_m2": -17.0, "asymmetry": 0.0}, "Hg": {"Vzz_1e21_V_per_m2": 5.89, "asymmetry": 0.0, "Vzz_axis": "along c (towards a neighbouring F)", "isotope": "201Hg", "quadrupole_coupling_size_MHz": 55.1, "highest_NQR_line_MHz": 27.6}, "F1": {"Vzz_1e21_V_per_m2": 4.15, "asymmetry": 0.0}, "F2": {"Vzz_1e21_V_per_m2": 10.3, "asymmetry": 0.0}, "F3": {"Vzz_1e21_V_per_m2": 7.96, "asymmetry": 0.07}}}, "structure": {"cell": {"a": 6.432, "c": 4.821}, "sites": [["K", "2c", 0.5, 0, 0], ["Pb", "1a", 0, 0, 0.4277], ["Hg", "1b", 0.5, 0.5, 0.3952], ["F", "1a", 0, 0, 0.9557], ["F", "1b", 0.5, 0.5, 0.8686], ["F", "4d", 0.2544, 0.2544, 0.3163]], "relaxed_in": "r²SCAN", "starting_structure": "a calculated one from the Alexandria database"}, "ground_state": {"method": "r²SCAN", "program": "dft", "energy_above_hull_meV_per_atom": 75, "magnetic_order": "none"}, "run_times": {"this_property": ["r²SCAN single point with electric field gradients (10 atoms, 180 k-points): 34 s on 4 vCPUs (Intel Xeon)."]}}